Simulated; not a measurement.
{"material": "amorphous SiO₂/largely crystalline HfO₂ with an oxide layer of 75% Pr and 25% Ba", "family": "dipole layers between amorphous silica and largely crystalline hafnia", "design": {"dopant": "Ba", "codopant": "Pr", "share": 75}, "added_cations_1e14_per_cm2": {"Ba": 1.81, "Pr": 5.44}, "method": "Learned potentials made this structure. NEP89 quenched the two films, and PET-MAD relaxed them, and then, with every mass set to 25 u, melted the middle of the stack at 5000 K, held it at 3200 K for 4.5 ps, cooled it to 1400 K in 9 ps and then to 100 K, and relaxed it. r²SCAN in our DFT code at 500 eV (PAW, Γ point, dipole correction) then relaxed it for up to 12 steps, towards 0.12 eV/Å. Atoms tagged 0 stayed where the potentials put them, and those tagged 2 moved as one body. The undoped stacks' and crystalline oxides' values were calculated beforehand in our DFT code, with the same PAW files. A threshold shift is the vacuum step of a blank, which is the same stack with a layer of HfO₂, less this stack's. The learned potential is poor for open 4f shells, so it melted La in place of Pr, and only the DFT relaxation tells the two apart. There Pr is trivalent, with its 4f electrons held in the core, so their levels are left out of the gap.", "check_against_measurements": "This method missed its check: for six elements, differences between mean shifts were 0.32 V off, where 0.25 was allowed and predicting no change gives 0.44. That supports a large change's direction, and not its size. The other quantities are unchecked. No measured shift was compared for Ba. No measured shift was compared for Pr.", "limits": "There is no silicon channel, gate metal or fixed charge, and the layer was put at the interface by hand. The potentials have no explicit long-range electrostatics. PET-MAD's energies favour large dipoles more than r²SCAN's do, so it probably exaggerates differences between layers. The slab's free faces can set its gap. The melt's height is fixed by an assumed volume for each oxide, which the added thickness mostly repeats.", "note": "This is one small glass. Its step scatters from glass to glass by 0.6 to 1.2 V, depending on the layer, so only the mean of many is a prediction. A state's shares are as our DFT code divides it among the atoms, and another division would give other shares.", "caution": "Some of these results are doubtful; see the notes after them.", "zero_of_the_shifts": "The blank only adds HfO₂ to HfO₂, which should shift nothing, yet its vacuum step lies 0.26 ± 0.05 V from that of the stack with no layer, for an unknown cause. So the zero of these shifts is unsure by about that much, and those from the blank were mostly more negative than the measured ones.", "threshold_shift_of_all_cells_V": {"mean": -0.905, "standard_error": 0.081, "cells": 128, "mean_from_the_stack_with_no_layer": -0.641}, "r2SCAN": {"vacuum_step_hafnia_less_silica_eV": -0.838, "slab_gap_eV": 3.771, "highest_filled_state_shares": {"O": 0.95, "Si": 0.04, "Hf": 0.0, "Pr": 0.0, "Ba": 0.01}, "lowest_empty_state_shares": {"O": 0.39, "Si": 0.0, "Hf": 0.51, "Pr": 0.07, "Ba": 0.03}, "threshold_shift_V": -0.987, "largest_force_left_eV_per_angstrom": 0.045, "dopants": {"Ba": {"effective_coordination_number": 5.9, "oxygen_bond_angstrom": 2.73, "share_of_its_oxygens_on_Si": 0.64, "share_of_its_oxygens_on_Hf": 0.36}, "Pr": {"effective_coordination_number": 6.0, "oxygen_bond_angstrom": 2.451, "share_of_its_oxygens_on_Si": 0.37, "share_of_its_oxygens_on_Hf": 0.7}}, "Si_O_Si_bridges": 42, "oxygens_on_one_Si": 12, "O_O_bonds": 0}, "structure_from_the_learned_potentials": {"cell_angstrom": [10.5, 10.5, 29.0], "elements": "O Si O O O O O O Si Si O O O Si O O O Si O O Si O O O Si Si O Si Si Si Si O O O O O O Si Si O Si O Si O O O O O Si Si O O O Si O O O Si O O Si O Si O O Si Si O O O O O Hf O O O Hf O O O O O O O O O Hf O Hf O O O O O O O Hf O O O O O Hf O Hf O O O Hf O Hf Hf Hf O O O Hf O Hf Hf O O O Hf Hf O Hf O Hf O O Hf O O O Hf O Hf Hf Hf O Hf O O O O O Pr Pr O O Pr O Pr Ba Pr O O O O O Pr Ba", "tags": "1100001100011111010100011011000110001000100101011100010010010101011010002121112222112222121221221112211112122222121211112112212221221111121221111111111111111111111", "positions_angstrom": [[8.628, 4.842, 12.424], [0.943, 0.982, 9.34], [7.84, 9.416, 5.686], [8.157, 5.403, 7.476], [1.144, 0.239, 5.933], [3.814, 4.537, 5.674], [7.342, 8.844, 10.07], [6.857, 0.931, 9.685], [5.002, 1.686, 6.209], [2.759, 5.348, 6.636], [5.724, 2.92, 5.463], [5.6, 10.477, 13.38], [5.051, 9.86, 10.621], [4.817, 9.562, 12.272], [8.31, 7.663, 12.287], [5.088, 8.004, 12.467], [7.448, 3.324, 8.984], [9.927, 5.044, 11.447], [1.737, 1.59, 8.055], [3.229, 9.868, 12.518], [8.158, 5.497, 5.848], [0.932, 2.723, 5.735], [3.029, 6.828, 6.055], [9.388, 4.865, 9.878], [9.71, 0.036, 13.178], [9.995, 9.21, 8.739], [9.861, 8.537, 10.203], [1.69, 2.971, 11.522], [6.322, 9.556, 6.252], [4.019, 7.942, 6.67], [8.679, 4.283, 8.526], [4.96, 5.517, 10.099], [0.245, 6.421, 11.692], [1.177, 5.092, 6.535], [6.14, 9.698, 7.87], [0.122, 8.522, 5.69], [2.149, 1.85, 12.609], [4.744, 5.787, 8.532], [5.435, 4.437, 5.917], [9.903, 0.354, 8.788], [8.53, 8.77, 11.17], [5.652, 0.36, 5.592], [0.051, 3.935, 6.313], [5.546, 4.408, 12.394], [9.838, 3.474, 7.708], [5.225, 2.885, 10.23], [8.956, 8.503, 7.726], [1.746, 10.355, 10.086], [2.06, 0.325, 13.177], [6.218, 2.296, 9.103], [4.578, 7.365, 8.107], [5.369, 8.294, 5.839], [9.338, 4.465, 5.359], [5.878, 0.788, 14.818], [8.583, 6.984, 5.448], [2.973, 9.179, 6.58], [0.891, 2.31, 10.275], [1.333, 9.26, 6.537], [5.412, 1.902, 7.754], [3.051, 3.882, 11.225], [9.041, 8.372, 6.104], [5.316, 2.295, 14.505], [1.845, 1.586, 6.435], [9.576, 9.537, 14.464], [5.596, 4.886, 7.479], [4.658, 4.163, 11.076], [6.287, 9.924, 9.516], [3.397, 1.702, 6.026], [9.594, 1.621, 13.414], [3.217, 5.222, 8.219], [0.969, 8.95, 8.094], [6.674, 5.241, 5.219], [6.464, 7.794, 23.355], [2.032, 0.238, 14.776], [10.42, 6.055, 23.728], [5.532, 7.018, 18.917], [8.442, 5.562, 16.561], [6.126, 7.902, 15.603], [2.362, 9.552, 23.776], [5.167, 9.543, 23.725], [2.681, 4.296, 21.952], [10.461, 4.307, 21.765], [4.719, 3.066, 17.297], [2.796, 5.194, 17.948], [2.363, 6.046, 23.77], [7.936, 0.797, 21.964], [6.462, 0.794, 23.352], [7.608, 9.548, 23.781], [9.709, 4.333, 19.408], [10.467, 0.798, 21.768], [10.263, 5.911, 17.751], [10.413, 2.559, 23.719], [2.686, 0.796, 21.96], [4.109, 9.649, 20.015], [5.217, 7.788, 21.767], [7.939, 7.801, 21.971], [5.458, 3.957, 15.651], [8.513, 3.961, 17.888], [8.106, 7.311, 17.942], [5.21, 4.293, 21.759], [2.356, 2.55, 23.77], [0.694, 5.892, 19.97], [4.94, 0.094, 18.246], [6.677, 9.546, 18.754], [1.305, 5.347, 16.478], [10.469, 7.812, 21.776], [8.421, 6.979, 15.111], [7.933, 4.302, 21.959], [3.801, 6.045, 22.242], [7.604, 2.548, 23.77], [9.051, 6.051, 22.255], [1.213, 4.3, 23.348], [5.09, 6.878, 16.771], [5.216, 0.79, 21.764], [7.337, 4.27, 14.977], [5.166, 6.039, 23.72], [7.227, 7.769, 19.648], [8.885, 9.248, 20.034], [3.584, 7.87, 19.448], [8.058, 0.69, 19.406], [5.162, 2.546, 23.717], [3.969, 8.49, 17.523], [1.867, 3.381, 16.179], [1.219, 7.801, 23.358], [1.213, 0.8, 23.353], [6.193, 1.531, 19.027], [3.802, 9.547, 22.247], [7.609, 6.044, 23.779], [9.046, 2.552, 22.245], [10.257, 8.727, 17.36], [10.418, 9.559, 23.739], [3.797, 2.547, 22.241], [8.824, 2.555, 20.114], [0.96, 3.37, 18.842], [8.822, 0.684, 17.698], [10.28, 7.617, 19.055], [3.693, 5.996, 20.242], [6.459, 4.295, 23.347], [2.804, 2.696, 17.78], [9.055, 9.551, 22.259], [2.687, 7.799, 21.963], [2.223, 4.7, 19.85], [3.593, 3.057, 19.766], [8.648, 6.136, 20.108], [1.698, 8.172, 18.97], [0.522, 3.956, 12.035], [5.388, 0.152, 16.245], [6.564, 6.564, 13.416], [1.815, 9.259, 16.575], [0.701, 10.071, 12.624], [3.006, 0.742, 17.813], [10.266, 7.137, 13.858], [4.479, 5.614, 15.295], [5.862, 3.862, 19.261], [9.932, 2.237, 15.916], [7.578, 2.84, 13.039], [1.625, 7.03, 15.509], [6.319, 5.231, 17.156], [8.677, 10.2, 11.941], [7.477, 0.951, 14.902], [10.099, 4.897, 15.454], [8.088, 9.268, 16.308], [2.194, 8.113, 10.608]]}, "structure_after_r2SCAN": {"cell_angstrom": [10.5, 10.5, 29.0], "elements": "O Si O O O O O O Si Si O O O Si O O O Si O O Si O O O Si Si O Si Si Si Si O O O O O O Si Si O Si O Si O O O O O Si Si O O O Si O O O Si O O Si O Si O O Si Si O O O O O Hf O O O Hf O O O O O O O O O Hf O Hf O O O O O O O Hf O O O O O Hf O Hf O O O Hf O Hf Hf Hf O O O Hf O Hf Hf O O O Hf Hf O Hf O Hf O O Hf O O O Hf O Hf Hf Hf O Hf O O O O O Pr Pr O O Pr O Pr Ba Pr O O O O O Pr Ba", "tags": "1100001100011111010100011011000110001000100101011100010010010101011010002121112222112222121221221112211112122222121211112112212221221111121221111111111111111111111", "positions_angstrom": [[8.511, 4.777, 12.264], [0.922, 0.974, 9.325], [7.84, 9.416, 5.686], [8.157, 5.403, 7.476], [1.144, 0.239, 5.933], [3.814, 4.537, 5.674], [7.216, 8.793, 10.0], [6.872, 0.918, 9.675], [5.002, 1.686, 6.209], [2.759, 5.348, 6.636], [5.724, 2.92, 5.463], [5.605, 10.237, 13.164], [4.926, 9.932, 10.477], [4.641, 9.521, 12.075], [8.11, 7.603, 12.15], [4.7, 7.926, 12.108], [7.448, 3.324, 8.984], [9.856, 5.043, 11.395], [1.737, 1.59, 8.055], [3.123, 9.948, 12.464], [8.158, 5.497, 5.848], [0.932, 2.723, 5.735], [3.029, 6.828, 6.055], [9.41, 4.914, 9.812], [9.594, 0.028, 13.031], [9.995, 9.21, 8.739], [9.782, 8.52, 10.179], [1.608, 2.992, 11.438], [6.322, 9.556, 6.252], [4.019, 7.942, 6.67], [8.679, 4.283, 8.526], [4.974, 5.467, 10.088], [0.122, 6.445, 11.655], [1.177, 5.092, 6.535], [6.14, 9.698, 7.87], [0.122, 8.522, 5.69], [2.081, 1.9, 12.525], [4.744, 5.787, 8.532], [5.435, 4.437, 5.917], [9.903, 0.354, 8.788], [8.407, 8.725, 11.08], [5.652, 0.36, 5.592], [0.051, 3.935, 6.313], [5.339, 4.382, 12.429], [9.838, 3.474, 7.708], [5.284, 2.851, 10.288], [8.956, 8.503, 7.726], [1.734, 10.356, 10.06], [1.92, 0.381, 13.071], [6.228, 2.281, 9.099], [4.578, 7.365, 8.107], [5.369, 8.294, 5.839], [9.338, 4.465, 5.359], [5.738, 0.706, 14.508], [8.583, 6.984, 5.448], [2.973, 9.179, 6.58], [0.779, 2.312, 10.23], [1.333, 9.26, 6.537], [5.412, 1.902, 7.754], [2.979, 3.86, 11.063], [9.041, 8.372, 6.104], [5.112, 2.136, 14.05], [1.845, 1.586, 6.435], [9.449, 9.52, 14.314], [5.596, 4.886, 7.479], [4.578, 4.127, 11.033], [6.226, 9.937, 9.482], [3.397, 1.702, 6.026], [9.469, 1.618, 13.216], [3.217, 5.222, 8.219], [0.969, 8.95, 8.094], [6.674, 5.241, 5.219], [6.152, 7.693, 22.905], [1.798, 0.325, 14.66], [10.108, 5.954, 23.278], [5.171, 6.938, 18.457], [8.054, 5.496, 16.233], [5.679, 7.863, 15.219], [2.05, 9.45, 23.325], [4.855, 9.442, 23.274], [2.368, 4.195, 21.501], [10.149, 4.206, 21.315], [4.402, 3.006, 16.723], [2.542, 5.276, 17.509], [2.051, 5.944, 23.319], [7.624, 0.696, 21.514], [6.15, 0.693, 22.901], [7.296, 9.446, 23.331], [9.405, 4.278, 19.039], [10.155, 0.697, 21.318], [9.875, 5.796, 17.427], [10.1, 2.457, 23.269], [2.374, 0.695, 21.51], [3.788, 9.539, 19.604], [4.905, 7.687, 21.316], [7.627, 7.7, 21.52], [5.122, 3.91, 15.066], [7.992, 3.962, 17.651], [7.705, 7.199, 17.565], [4.898, 4.192, 21.309], [2.044, 2.449, 23.32], [0.425, 5.791, 19.581], [4.625, 0.01, 17.874], [6.362, 9.466, 18.376], [0.961, 5.294, 16.152], [10.157, 7.711, 21.325], [7.972, 6.957, 14.85], [7.621, 4.201, 21.508], [3.489, 5.944, 21.792], [7.292, 2.446, 23.32], [8.739, 5.95, 21.804], [0.901, 4.198, 22.898], [4.61, 6.793, 16.314], [4.904, 0.689, 21.314], [7.086, 4.141, 14.68], [4.854, 5.938, 23.27], [6.841, 7.679, 19.241], [8.561, 9.15, 19.623], [3.226, 7.774, 19.025], [7.727, 0.612, 19.032], [4.849, 2.445, 23.267], [3.581, 8.441, 17.121], [1.575, 3.396, 15.737], [0.906, 7.7, 22.908], [0.901, 0.699, 22.903], [5.88, 1.473, 18.6], [3.49, 9.446, 21.797], [7.296, 5.943, 23.329], [8.734, 2.45, 21.795], [9.853, 8.57, 17.013], [10.106, 9.458, 23.289], [3.485, 2.446, 21.79], [8.569, 2.437, 19.687], [0.638, 3.369, 18.294], [8.531, 0.579, 17.351], [9.936, 7.542, 18.734], [3.394, 5.907, 19.809], [6.146, 4.194, 22.897], [2.535, 2.593, 17.268], [8.743, 9.45, 21.809], [2.375, 7.698, 21.513], [1.96, 4.612, 19.37], [3.27, 2.978, 19.224], [8.354, 6.063, 19.708], [1.334, 8.147, 18.614], [0.493, 4.01, 11.974], [5.229, 0.08, 15.921], [6.239, 6.59, 13.18], [1.426, 9.212, 16.298], [0.588, 10.11, 12.473], [2.712, 0.652, 17.417], [9.932, 7.092, 13.749], [4.149, 5.586, 14.744], [5.584, 3.815, 18.679], [9.591, 2.207, 15.703], [7.439, 2.769, 12.782], [1.345, 7.008, 15.248], [5.887, 5.191, 16.649], [8.542, 10.156, 11.831], [7.322, 0.952, 14.638], [9.752, 4.944, 15.102], [7.737, 9.174, 16.014], [2.069, 8.05, 10.685]]}, "notes_on_the_results": {"known_limit": "Where our DFT code holds a lanthanide's 4f shell in the core, it uses pslibrary's PAW files with an added f projector. That projector was set by agreement with VASP, so a repeat in VASP isn't wholly independent. "}, "run_times": ["melt and quench of 2 cells with the learned potential PET-MAD, 64 runs (163 atoms): 4,009 to 5,451 s each on 4 vCPUs (AMD EPYC).", "r²SCAN relaxation in our DFT code, 128 runs (163 atoms): 138 to 1,197 s each on 16 vCPUs (AMD EPYC, Intel Xeon).", "HSE06 single point in our DFT code, 4 runs (163 atoms): 580 to 788 s each on 16 vCPUs (AMD EPYC)."]}